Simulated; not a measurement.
{"formula": "Ba5Pd2", "space_group": "C2/c", "property": "relaxed structure and formation energy", "method": {"name": "r²SCAN", "program": "dft", "known_error": "On alloys and other crystals with few anions or none in our tests, it missed measured formation enthalpies by 0.05 eV per atom and volumes by 1.5% on average. Its competing phases and elements may have used any of our builds. Put on one zero, their energies agreed within 0.13 meV per atom in nine of ten, but about one magnetic run in fifty ended in another state."}, "notes": ["A learned potential took the relaxation's first steps, and DFT finished it. No distortion of lower symmetry was looked for, except any that an order of spins or orbitals brings, so the crystal may be unstable against one.", "The hull is built from a list of measured and predicted phases of these elements, in the same method. Most of those were relaxed by a learned potential and then loosely by DFT, which in a few left the potential's cell as it was.", "In our tests the cohesive energies of 22 transition metals missed by 0.4 eV per atom on average, and a compound carries its elements' errors in proportion.", "The states at the Fermi level are averaged over about 0.1 eV.", "A label such as Ba1 counts that element's sites, in the structure's order.", "The formation energy is relative to bcc Ba and fcc Pd (ferromagnetic in r²SCAN, unlike the real metal; the moments lower that metal by about 10 meV per Pd atom)."], "caution": "Some of these results are doubtful; see the notes after them.", "values": {"formation_energy_eV_per_atom": -0.364, "energy_above_hull_meV_per_atom": 30, "cohesive_energy_eV_per_atom": 2.99, "band_gap_eV": 0.0, "states_at_fermi_level_per_eV_per_atom": 0.64, "unenhanced_sommerfeld_coefficient_mJ_per_K2_per_mol_of_atoms": 1.52, "density_g_per_cm3": 4.97, "volume_Å3_per_atom": 42.96, "magnetic_order": "none", "dimensions_of_bonding": 3, "is_polar": false, "nearest_neighbours_Å": {"Ba–Pd": 3.19}, "neighbours": {"Ba1": "4 Pd (2 at 3.37 and 2 at 3.51 Å) and 4 Ba (2 at 3.98 and 2 at 4.17 Å)", "Ba2": "2 Pd at 3.19 and 3.22 Å (144° apart) and 9 Ba at 4.17 to 4.42 Å [1 more Pd at 4.21 Å]", "Ba3": "3 Pd (1 at 3.20, 1 at 3.35 and 1 at 3.78 Å, the nearest two 107° apart) and 1 Ba at 3.98 Å", "Pd": "7 Ba at 3.19 to 3.78 Å"}, "lowest_mixture_of_other_formulas": [{"formula": "Ba2Pd", "space_group": "R3m", "share_of_atoms": 0.536, "formation_energy_eV_per_atom": -0.452, "structure_is_from": "OQMD"}, {"formula": "Ba10Pd3", "space_group": "C2", "share_of_atoms": 0.464, "formation_energy_eV_per_atom": -0.328, "structure_is_from": "our own calculations"}], "energy_above_that_mixture_meV_per_atom": 30}, "structure": {"cell": {"a": 19.011, "b": 7.575, "c": 8.4, "beta": 96.16}, "sites": [["Ba", "4e", 0, 0.0621, 0.25], ["Ba", "8f", 0.0936, 0.4131, 0.9081], ["Ba", "8f", 0.21, 0.07, 0.324], ["Pd", "8f", 0.1118, 0.2087, 0.5834]], "relaxed_in": "r²SCAN", "before_relaxation": {"source": "a calculated one, made by putting other elements into a structure from the Materials Project or the Crystallography Open Database and relaxing it with the learned potential PET-OMat", "space_group": "C2/c", "cell": {"a": 18.897, "b": 7.573, "c": 8.518, "beta": 96.69}, "sites": [["Ba", "4e", 0, 0.0686, 0.25], ["Ba", "8f", 0.0928, 0.4032, 0.9147], ["Ba", "8f", 0.2131, 0.0729, 0.322], ["Pd", "8f", 0.1104, 0.2065, 0.5821]]}}, "notes_on_the_results": {"notes": ["In a separate calculation of its elastic constants at 0 K, a strain lowered the structure's energy, so it came out mechanically unstable. These values are for it undistorted.", "Learned potentials relaxed some other structures of this formula and put them higher, and DFT didn't calculate them. The nearest is in space group P6_3/mmc, and is estimated to lie about 120 meV per atom higher.", "The relaxed crystal is itself among the listed phases, one built by analogy with a form of Ca₅Pd₂.", "No moments survive from a start with parallel spins."]}, "run_times": {"relaxation_and_ground_state": ["The learned potential PET-MAD, first guess at the structure, which DFT may not use (14 atoms): 14 s on 4 vCPUs (AMD EPYC).", "r²SCAN single point, 2 runs (14 atoms): 26 s (60 k-points, light settings) and 56 s (18 k-points, spin-polarised) on 4 vCPUs (AMD EPYC).", "r²SCAN single point (14 atoms, 60 k-points, spin-polarised, light settings): 39 s on 16 vCPUs (AMD EPYC).", "r²SCAN relaxation, 2 runs (14 atoms): 23 s (162 k-points, 2 steps) and 25 s (72 k-points, 6 steps) on 16 vCPUs (AMD EPYC).", "r²SCAN single point with band energies (14 atoms, 100 k-points, bands at 112 k-points): 24 s on 16 vCPUs (AMD EPYC).", "Together these used 36 vCPU-minutes."]}}